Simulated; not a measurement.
{"material": "amorphous Ga₆₆Zn₁₈In₈Sn₈ oxide", "family": "amorphous oxide semiconductors", "design": {"base": "Ga", "second": "Zn", "second_percent": 18, "third": "In", "third_percent": 8, "fourth": "Sn", "fourth_percent": 8}, "nominal_atomic_percent": {"Ga": 26.94, "In": 3.27, "O": 59.18, "Sn": 3.27, "Zn": 7.35}, "method": "One cell of this glass, which learned potentials quenched from the melt and DFT then relaxed. One cell's values scatter about the glass's. Springs kept the hot anions from pairing. So fast a quench leaves more disorder than a real glass has, and the composition may really crystallise or unmix. VASP then calculated the cells in r²SCAN+rVV10 at one k-point, without spin. A cell counts as relaxed if no force is over 0.15 eV/Å. A learned potential proposes how the ions follow a strain or a field, and directions in which it slides are pinned. That can leave one cell's modulus a fifth too high. The moduli are Voigt's averages, an upper bound. Neighbours are counted within 1.32 times the cation's usual distance to its three nearest anions, and their means are over the cations. The mean bond length averages each kind of bond's median. The formation energy is from the elements' crystals and molecules, whose runs had their own cutoff and k-meshes, with no correction. The electrons' responses are plain r²SCAN's. ε∞ is from our DFT code, by perturbation theory on a 3×3×3 mesh, with the cells as VASP had relaxed them. The ions' part of κ is VASP's, with Born charges from a finite field at one k-point. The spectrum is VASP's, of independent electrons on a 3×3×3 mesh, with the empty bands raised by HSE06's shift. Tauc's line is fitted where α is 30,000 to 200,000 per cm, and no gap is given where it ends well below the cells' lowest transitions. The index is at 633 nm, from our DFT code's ε∞, with that spectrum's dispersion.", "check_against_measurements": {"summary": "Against measurements on dense films and bulk glasses of oxides and oxynitrides, this method's mean error, and its root-mean-square error in a change, were: density 1% low and 5% (45 cases); Young's modulus 18% low and 21% (29 cases); index 1% high and 3% (34 cases); dielectric constant κ 3% low and 37% (76 cases); Tauc gap 13% low and 23% (31 cases, and 1 with no value). Over amorphous materials of all sorts, they were 1% high and 2% for 50 bond lengths, and 1% high and 13% for 53 coordination numbers. No formation energy or thermal conductivity was compared. Those cases had ε∞ from VASP's finite field at one k-point, so the index and κ with our DFT code's ε∞ haven't been compared with measurements.", "properties": {"density": {"bar": "met", "least_change_taken_as_resolved": "12%"}, "Young's modulus": {"bar": "missed, with an error in a change of 21% (23% among films), against a bar of 11% and 64% for predicting no change", "least_change_taken_as_resolved": "26%"}, "refractive index": {"bar": "missed, with an error in a change of 4.1% among films, against a bar of 3.5% and 19% for predicting no change", "least_change_taken_as_resolved": "7%"}, "dielectric constant κ": {"bar": "missed, with an error in a change of 37% (45% among films), against a bar of 15% and 90% for predicting no change", "least_change_taken_as_resolved": "57%"}, "mean bond length": {"bar": "missed, with an error in a change of 2.7% among films, against a bar of 2% and 22% for predicting no change", "least_change_taken_as_resolved": "4%"}, "mean coordination number": {"bar": "missed, with an error in a change of 13% (15% among films), against a bar of 10% and 69% for predicting no change", "least_change_taken_as_resolved": "17%"}}}, "atoms_in_the_cell": {"Ga": 27, "In": 3, "O": 60, "Sn": 4, "Zn": 7}, "density_g_per_cm3": 5.485, "youngs_modulus_gpa": 118.174, "mean_coordination": 4.683, "mean_bond_length_angstrom": 1.944, "formation_energy_ev_per_atom": -1.9, "static_dielectric_constant": 11.439, "refractive_index": 1.964, "bulk_modulus_gpa": 106.931, "shear_modulus_gpa": 44.906, "electronic_dielectric_constant": 3.726, "hse06_gap_between_levels_at_gamma_ev": 3.182, "failures": [], "structure_from_the_learned_potential": {"cubic_cell_side_angstrom": 10.803, "positions_angstrom": {"Ga": [[7.049, 8.176, 1.211], [6.951, 3.514, 8.112], [4.511, 7.573, 4.514], [3.244, 1.172, 0.532], [3.368, 8.288, 7.966], [2.042, 6.499, 6.068], [5.316, 3.353, 1.581], [4.143, 1.023, 4.258], [5.489, 10.454, 1.557], [8.012, 6.306, 7.226], [9.828, 4.512, 9.635], [1.541, 2.334, 5.342], [9.52, 10.509, 6.156], [3.446, 0.797, 7.539], [10.389, 0.803, 3.442], [9.466, 0.223, 9.26], [9.557, 7.834, 9.696], [0.041, 1.519, 0.768], [3.886, 4.371, 4.331], [6.653, 0.96, 6.348], [10.076, 8.903, 1.912], [7.195, 5.514, 0.642], [5.616, 7.123, 9.109], [7.051, 6.229, 4.103], [1.493, 9.949, 9.625], [7.912, 2.549, 0.348], [6.164, 0.671, 9.383]], "In": [[1.889, 3.944, 1.26], [3.057, 8.457, 1.118], [7.515, 9.769, 4.056]], "O": [[0.021, 5.219, 2.336], [2.463, 9.993, 7.957], [7.207, 6.532, 2.214], [8.94, 0.538, 4.551], [2.275, 6.002, 0.759], [5.256, 5.817, 4.674], [3.27, 7.644, 3.123], [6.063, 1.029, 4.593], [7.575, 2.544, 6.624], [9.97, 2.38, 2.515], [5.159, 8.667, 1.066], [3.785, 2.997, 0.67], [0.943, 8.133, 1.877], [8.279, 4.805, 8.304], [8.429, 6.505, 5.434], [2.353, 8.202, 9.891], [2.557, 4.775, 3.115], [1.602, 7.097, 7.712], [10.723, 3.326, 5.235], [4.161, 0.473, 2.511], [6.24, 8.139, 4.29], [6.893, 7.036, 10.402], [3.507, 0.054, 5.707], [2.407, 4.346, 9.236], [0.947, 0.725, 4.652], [3.92, 6.494, 8.747], [2.486, 10.316, 0.369], [0.804, 6.627, 4.727], [10.494, 10.694, 1.865], [1.96, 1.962, 7.09], [5.113, 0.599, 0.041], [0.323, 3.409, 10.666], [10.559, 3.591, 8.161], [9.731, 0.872, 7.516], [7.188, 9.936, 2.002], [9.199, 8.583, 3.505], [8.922, 8.211, 0.621], [10.478, 9.421, 9.486], [5.19, 3.815, 7.971], [3.386, 7.905, 5.987], [6.834, 2.261, 1.767], [3.201, 2.588, 4.622], [8.558, 4.32, 0.255], [10.767, 9.211, 5.985], [6.944, 2.371, 9.568], [10.571, 6.239, 9.749], [6.208, 6.493, 7.434], [7.588, 10.098, 6.286], [3.072, 4.995, 5.944], [9.177, 1.339, 10.745], [8.567, 7.81, 8.137], [7.951, 4.326, 3.888], [1.701, 1.865, 1.498], [0.614, 0.891, 9.718], [7.646, 10.403, 9.201], [5.367, 0.819, 7.685], [5.226, 3.538, 3.366], [5.175, 8.837, 8.495], [5.692, 4.599, 0.3], [3.188, 1.696, 9.308]], "Sn": [[1.356, 2.637, 8.914], [1.554, 6.494, 2.83], [9.874, 4.059, 3.565], [1.882, 6.258, 9.555]], "Zn": [[6.931, 2.651, 3.766], [1.739, 9.99, 5.798], [4.254, 3.652, 9.624], [9.544, 2.73, 6.781], [9.988, 7.689, 5.029], [4.617, 5.392, 7.044], [7.042, 9.078, 7.875]]}}, "structure_relaxed_by_dft": {"cubic_cell_side_angstrom": 10.764, "positions_angstrom": {"Ga": [[7.035, 8.144, 1.202], [6.912, 3.486, 8.057], [4.492, 7.566, 4.532], [3.225, 1.152, 0.641], [3.348, 8.279, 7.956], [1.99, 6.456, 6.066], [5.284, 3.344, 1.585], [4.136, 1.004, 4.231], [5.513, 10.443, 1.528], [8.0, 6.266, 7.206], [9.787, 4.481, 9.616], [1.534, 2.352, 5.303], [9.516, 10.482, 6.121], [3.439, 0.808, 7.5], [10.357, 0.833, 3.414], [9.417, 0.205, 9.225], [9.532, 7.792, 9.668], [0.031, 1.531, 0.758], [3.878, 4.359, 4.327], [6.657, 0.945, 6.301], [10.042, 8.883, 1.912], [7.166, 5.481, 0.641], [5.582, 7.105, 9.093], [7.02, 6.199, 4.095], [1.492, 9.929, 9.596], [7.849, 2.512, 0.345], [6.125, 0.621, 9.32]], "In": [[1.873, 3.941, 1.263], [3.064, 8.422, 1.116], [7.481, 9.753, 4.043]], "O": [[0.024, 5.224, 2.281], [2.44, 9.975, 7.915], [7.162, 6.501, 2.211], [8.906, 0.57, 4.534], [2.298, 6.008, 0.766], [5.226, 5.799, 4.717], [3.268, 7.623, 3.129], [6.056, 0.98, 4.539], [7.548, 2.559, 6.54], [9.885, 2.402, 2.493], [5.157, 8.642, 1.05], [3.743, 2.986, 0.691], [0.955, 8.124, 1.876], [8.239, 4.773, 8.301], [8.408, 6.451, 5.413], [2.366, 8.182, 9.843], [2.538, 4.758, 3.116], [1.524, 7.05, 7.701], [10.69, 3.354, 5.195], [4.137, 0.474, 2.469], [6.221, 8.118, 4.281], [6.893, 7.002, 10.351], [3.521, 0.02, 5.673], [2.407, 4.326, 9.23], [0.94, 0.722, 4.645], [3.894, 6.466, 8.697], [2.456, 10.275, 0.4], [0.775, 6.583, 4.7], [10.461, 10.669, 1.845], [1.948, 1.96, 7.046], [5.075, 0.6, 0.021], [0.32, 3.385, 10.637], [10.535, 3.6, 8.12], [9.677, 0.89, 7.491], [7.2, 9.911, 1.986], [9.161, 8.562, 3.508], [8.899, 8.169, 0.629], [10.45, 9.381, 9.458], [5.156, 3.816, 7.908], [3.338, 7.876, 5.992], [6.767, 2.193, 1.761], [3.208, 2.572, 4.594], [8.525, 4.274, 0.281], [10.75, 9.165, 5.982], [6.912, 2.331, 9.501], [10.54, 6.201, 9.76], [6.195, 6.519, 7.404], [7.583, 10.043, 6.257], [3.025, 4.952, 5.938], [9.124, 1.314, 10.703], [8.581, 7.772, 8.086], [7.913, 4.322, 3.852], [1.668, 1.866, 1.573], [0.617, 0.901, 9.682], [7.614, 10.313, 9.175], [5.356, 0.822, 7.621], [5.241, 3.554, 3.369], [5.151, 8.835, 8.49], [5.663, 4.561, 0.263], [3.192, 1.699, 9.262]], "Sn": [[1.362, 2.629, 8.872], [1.552, 6.485, 2.82], [9.834, 4.089, 3.529], [1.877, 6.233, 9.527]], "Zn": [[6.938, 2.621, 3.748], [1.75, 9.938, 5.778], [4.249, 3.598, 9.58], [9.514, 2.743, 6.742], [9.942, 7.663, 5.034], [4.605, 5.401, 6.99], [7.022, 8.998, 7.819]]}}, "run_times": ["r²SCAN response to a field in our DFT code, 4 runs (98 to 101 atoms): 25 to 32 s each on one H100."]}